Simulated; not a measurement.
{"formula": "KNO3", "space_group": "Pnma", "property": "relaxed structure and ground state", "method": {"name": "r²SCAN+D3", "program": "dft", "in_general": "The crystal is relaxed with density functional theory in a plane-wave PAW code, using r²SCAN+D3, with spin. That is r²SCAN, a meta-GGA functional, with the D3(BJ) correction for dispersion forces. DFT starts from a learned potential's guess (PET-MAD or PET-OMat) where that lies near the starting structure, and from the starting structure too where the guess goes far. A few collinear magnetic orders are tried wherever a moment survives, and the relaxation keeps the starting symmetry unless such an order lowers it. All this is at 0 K, for perfectly ordered crystals, without zero-point energy, spin–orbit coupling or a Hubbard U. D3 adds an attraction between pairs of atoms, whose strength goes by their elements and their numbers of neighbours. It is used with Becke–Johnson damping and without its three-body term. D4 has one, but its pair terms differ too, since they depend on charges and have other fitted numbers. In the binding between layers, chains or molecules, that difference outweighed the triples in about half of 38 crystals that we compared. For some elements the pairs' strength can change abruptly with the number of neighbours, which put steps of up to 75 meV per atom in the energies of their measured crystals as we scaled the cells. Such steps turned up with Cr, Mn, Fe, Co, Ni, Ge, Mo, Tc, Ru, Pd, In, Sn, W, Re, Tl and Pb, though seldom with some of them."}, "values": {"volume_Å3_per_atom": 15.13, "density_g_per_cm3": 2.22, "formation_energy_eV_per_atom": -1.095, "band_gap_eV": 3.49, "least_direct_gap_eV": 3.49, "magnetic_order": "none"}, "structure": {"cell": {"a": 6.13, "b": 5.398, "c": 9.147}, "sites": [["K", "4c", 0.2448, 0.25, 0.0834], ["N", "4c", 0.0946, 0.25, 0.7454], ["O", "4c", 0.0986, 0.25, 0.6084], ["O", "8d", 0.0946, 0.0488, 0.814]], "relaxed_in": "r²SCAN+D3", "starting_structure": "a measured one from the Crystallography Open Database", "before_relaxation": {"space_group": "Pnma", "cell": {"a": 6.431, "b": 5.414, "c": 9.166}, "sites": [["K", "4c", 0.2432, 0.25, 0.0834], ["N", "4c", 0.0848, 0.25, 0.7452], ["O", "4c", 0.0893, 0.25, 0.6098], ["O", "8d", 0.0849, 0.0508, 0.8134]]}}, "measured": ["Measured at 298 K: a = 6.431 Å, b = 5.414 Å and c = 9.166 Å (Nimmo and Lucas, Journal of Physics C Solid State Physics, 1973; COD 9012754). The relaxed volume is 5.2% smaller. In the measured cell, the relaxed fractional coordinates put every atom within 0.07 Å of its measured place."], "notes_on_the_results": {"notes": ["Relaxed KNO₃: space group Pnma, 20 atoms in the primitive cell, 15.13 Å³ per atom, 2.22 g/cm³", "Neighbours: K has 9 O at 2.79 to 2.87 Å. N has 3 O at 1.25 Å. O1 has 1 N at 1.25 Å and 3 K (1 at 2.79 and 2 at 2.87 Å). O2 has 1 N at 1.25 Å and 3 K (1 at 2.79, 1 at 2.83 and 1 at 2.85 Å).", "Formation energy: −1.095 eV per atom, from bcc K (space group Im-3m), N₂ molecules and O₂ molecules.", "Magnetism: no moments survive from a start with parallel spins.", "Band gap (r²SCAN+D3): 3.49 eV, direct, at Γ. The valence bands are as high at a point near k = (0.2, 0, 0), to within 0.01 eV. Here k is in the reciprocal axes of the conventional cell."]}, "run_times": {"this_calculation": ["r²SCAN+D3 single point, 2 runs (20 atoms): 10 s (36 k-points, spin-polarised) and 10 s (120 k-points) on 4 vCPUs (AMD EPYC).", "r²SCAN+D3 relaxation (20 atoms, 36 k-points, 7 steps): 5 s on 16 vCPUs (AMD EPYC).", "r²SCAN+D3 single point with band energies (20 atoms, 36 k-points, bands at 73 k-points): 17 s on 16 vCPUs (Intel Xeon).", "r²SCAN+D3 single point with band energies (20 atoms, 36 k-points, bands at 11 k-points): 6 s on 4 vCPUs (AMD EPYC).", "s-dftd3, D3 dispersion energies at several volumes (20 atoms): 1 s on 4 vCPUs (AMD EPYC).", "Together these used 7.7 vCPU-minutes."]}}